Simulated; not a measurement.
{"formula": "C3H10CaCl2N2O4", "space_group": "P-1", "property": "electric field gradients and quadrupole couplings", "method": {"name": "r²SCAN+rVV10", "program": "dft", "known_error": "In our tests on 74 crystals, 83 quadrupole couplings of various elements lay typically 10% from the measured ones, and within 25% four times in five, though small ones can be far off."}, "notes": ["The gradients are for atoms at rest. Vzz is the tensor's principal value of largest size. A coupling is the size of eQVzz/h, for the isotope's tabulated quadrupole moment Q (Stone, IAEA, INDC(NDS)-0833, 2021). A site's number counts its element's sites in the structure's order.", "Our tests had no ²H, and no ¹⁴N in a molecule. Where water or a CH₃, NH₃ or NH₄ group turns, a measured coupling is an average, and can be far smaller.", "The remaining notes are on the crystal's structure and ground state.", "The gap in r²SCAN+rVV10 is typically 20 to 30% too narrow, by our tests."], "caution": "Some of these results are doubtful; see the notes after them.", "values": {"sites": {"Ca1": {"Vzz_1e21_V_per_m2": 1.84, "asymmetry": 0.98, "isotope": "43Ca", "quadrupole_coupling_size_MHz": 1.81, "highest_NQR_line_MHz": 0.349}, "Ca2": {"Vzz_1e21_V_per_m2": 2.61, "asymmetry": 0.58, "isotope": "43Ca", "quadrupole_coupling_size_MHz": 2.57, "highest_NQR_line_MHz": 0.532}, "C1": {"Vzz_1e21_V_per_m2": 1.06, "asymmetry": 0.69}, "C2": {"Vzz_1e21_V_per_m2": 3.98, "asymmetry": 0.37}, "C3": {"Vzz_1e21_V_per_m2": 3.89, "asymmetry": 0.3}, "O1": {"Vzz_1e21_V_per_m2": -13.4, "asymmetry": 0.66, "isotope": "17O", "quadrupole_coupling_size_MHz": 8.31, "highest_NQR_line_MHz": 2.33}, "O2": {"Vzz_1e21_V_per_m2": -14.1, "asymmetry": 0.77, "isotope": "17O", "quadrupole_coupling_size_MHz": 8.74, "highest_NQR_line_MHz": 2.4}, "O3": {"Vzz_1e21_V_per_m2": -13.2, "asymmetry": 0.85, "isotope": "17O", "quadrupole_coupling_size_MHz": 8.14, "highest_NQR_line_MHz": 2.21}, "O4": {"Vzz_1e21_V_per_m2": -13.3, "asymmetry": 0.65, "isotope": "17O", "quadrupole_coupling_size_MHz": 8.26, "highest_NQR_line_MHz": 2.31}, "N1": {"Vzz_1e21_V_per_m2": -6.03, "asymmetry": 0.3, "isotope": "14N", "quadrupole_coupling_size_MHz": 2.98, "highest_NQR_line_MHz": 2.46}, "N2": {"Vzz_1e21_V_per_m2": -6.03, "asymmetry": 0.27, "isotope": "14N", "quadrupole_coupling_size_MHz": 2.98, "highest_NQR_line_MHz": 2.44}, "H1": {"Vzz_1e21_V_per_m2": 2.66, "asymmetry": 0.08, "isotope": "2H", "quadrupole_coupling_size_MHz": 0.184, "highest_NQR_line_MHz": 0.142}, "H2": {"Vzz_1e21_V_per_m2": 3.66, "asymmetry": 0.13, "isotope": "2H", "quadrupole_coupling_size_MHz": 0.253, "highest_NQR_line_MHz": 0.198}, "H3": {"Vzz_1e21_V_per_m2": 2.52, "asymmetry": 0.05, "isotope": "2H", "quadrupole_coupling_size_MHz": 0.174, "highest_NQR_line_MHz": 0.133}, "H4": {"Vzz_1e21_V_per_m2": 3.44, "asymmetry": 0.14, "isotope": "2H", "quadrupole_coupling_size_MHz": 0.238, "highest_NQR_line_MHz": 0.186}, "H5": {"Vzz_1e21_V_per_m2": 3.63, "asymmetry": 0.13, "isotope": "2H", "quadrupole_coupling_size_MHz": 0.251, "highest_NQR_line_MHz": 0.196}, "H6": {"Vzz_1e21_V_per_m2": 3.64, "asymmetry": 0.11, "isotope": "2H", "quadrupole_coupling_size_MHz": 0.251, "highest_NQR_line_MHz": 0.196}, "H7": {"Vzz_1e21_V_per_m2": 3.36, "asymmetry": 0.17, "isotope": "2H", "quadrupole_coupling_size_MHz": 0.232, "highest_NQR_line_MHz": 0.184}, "H8": {"Vzz_1e21_V_per_m2": 3.48, "asymmetry": 0.15, "isotope": "2H", "quadrupole_coupling_size_MHz": 0.241, "highest_NQR_line_MHz": 0.189}, "H9": {"Vzz_1e21_V_per_m2": 3.24, "asymmetry": 0.16, "isotope": "2H", "quadrupole_coupling_size_MHz": 0.224, "highest_NQR_line_MHz": 0.177}, "H10": {"Vzz_1e21_V_per_m2": 3.48, "asymmetry": 0.11, "isotope": "2H", "quadrupole_coupling_size_MHz": 0.24, "highest_NQR_line_MHz": 0.187}, "Cl1": {"Vzz_1e21_V_per_m2": 1.41, "asymmetry": 0.78, "Vzz_axis": "at 42° to the line to its nearest atom, an H", "isotope": "35Cl", "quadrupole_coupling_size_MHz": 2.78, "highest_NQR_line_MHz": 1.52}, "Cl2": {"Vzz_1e21_V_per_m2": 1.42, "asymmetry": 0.75, "Vzz_axis": "towards a neighbouring H", "isotope": "35Cl", "quadrupole_coupling_size_MHz": 2.8, "highest_NQR_line_MHz": 1.53}}}, "structure": {"cell": {"a": 5.812, "b": 7.642, "c": 11.436, "alpha": 72.19, "beta": 80.92, "gamma": 87.77}, "sites": [["Ca", "1a", 0, 0, 0], ["Ca", "1h", 0.5, 0.5, 0.5], ["C", "2i", 0.0362, 0.7211, 0.704], ["C", "2i", 0.1356, 0.1944, 0.2161], ["C", "2i", 0.2123, 0.5848, 0.7602], ["O", "2i", 0.0971, 0.1792, 0.115], ["O", "2i", 0.1913, 0.6359, 0.3966], ["O", "2i", 0.3149, 0.1011, 0.8382], ["O", "2i", 0.3329, 0.5063, 0.6913], ["N", "2i", 0.2397, 0.5529, 0.8773], ["N", "2i", 0.3278, 0.1315, 0.2626], ["H", "2i", 0.0553, 0.3424, 0.3492], ["H", "2i", 0.0469, 0.696, 0.4189], ["H", "2i", 0.1372, 0.8361, 0.6348], ["H", "2i", 0.1489, 0.6245, 0.9302], ["H", "2i", 0.2102, 0.6626, 0.3064], ["H", "2i", 0.2907, 0.1531, 0.7517], ["H", "2i", 0.3483, 0.1348, 0.3484], ["H", "2i", 0.369, 0.4677, 0.9095], ["H", "2i", 0.4476, 0.0646, 0.2172], ["H", "2i", 0.4373, 0.1766, 0.8496], ["Cl", "2i", 0.2681, 0.7126, 0.1096], ["Cl", "2i", 0.2835, 0.1664, 0.5562]], "relaxed_in": "r²SCAN+rVV10", "starting_structure": "a measured one from the Crystallography Open Database"}, "ground_state": {"method": "r²SCAN+rVV10", "program": "dft", "energy_above_hull_meV_per_atom": 90, "magnetic_order": "none"}, "notes_on_the_results": {"notes": ["By Löwdin's projections, Cl1's p orbital along the axis of Vzz holds 1.84 electrons, and the two across it 1.89 each on average; Cl2's p orbital along the axis of Vzz holds 1.86 electrons, and the two across it 1.88 each on average. These counts move charge from anions to cations, so they compare only between sites with like neighbours, and to about 0.03 electron. In our tests an imbalance of under 0.2 electron followed the gradient poorly.", "Where the asymmetry is near 1, Vzz's sign and axis say little.", "The remaining notes are on the crystal's structure and ground state.", "Its volume ends 6% smaller than in the measured structure from which it began. The calculation leaves out thermal and zero-point expansion."]}, "run_times": {"this_property": ["r²SCAN+rVV10 single point with electric field gradients (44 atoms, 90 k-points): 19 s on 16 vCPUs (AMD EPYC).", "r²SCAN+rVV10 single point (44 atoms, 90 k-points): 28 s on 16 vCPUs (AMD EPYC).", "Together these used 13 vCPU-minutes."]}}